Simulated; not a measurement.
{"formula": "NaLuGeO4", "space_group": "Pnma", "property": "electronic permittivity and Born charges", "method": {"name": "HSE06 perturbation theory, with the ions held, on the structure from r²SCAN", "program": "dft", "known_error": "In our tests of HSE06 on 19 crystals without moments, the electronic permittivity was typically 2% from the measured one, and at worst 35% too low."}, "notes": ["The indices and the reflectance, at normal incidence, hold well below the gap and above the vibrations, and the polarisability is by Clausius and Mossotti's relation. A single permittivity is a mean over directions, and the single index and the reflectance follow from the mean electronic permittivity. The principal indices are listed lowest first, and the birefringence is their spread.", "Tensors have x along a and y in the plane of a and b, and a Born tensor is that of the atom at its site's listed position, with a row for each direction of the field. An element's sites are numbered in the structure's order.", "The structure's stability wasn't tested in HSE06.", "The remaining notes are on the crystal's structure and ground state.", "The gap in r²SCAN is typically 20 to 30% too narrow, by our tests."], "values": {"electronic_permittivity": 2.98, "refractive_index": 1.73, "principal_refractive_indices": [1.714, 1.72, 1.749], "birefringence": 0.034, "reflectance_below_the_gap": 0.071, "electronic_polarisability_Å3_per_formula_unit": 8.86, "electronic_permittivity_tensor": [[3.06, 0, 0], [0, 2.96, 0], [0, 0, 2.94]], "born_charges_e": [{"site": "Na", "mean": 1.08, "tensor": [[1.04, -0.15, 0], [-0.1, 0.99, 0.06], [0.01, 0.03, 1.19]]}, {"site": "Lu", "mean": 3.66, "tensor": [[3.9, 0, 0.11], [0, 3.81, 0], [0.11, 0, 3.29]]}, {"site": "Ge", "mean": 3.09, "tensor": [[3.29, 0, 0.14], [0, 2.99, 0], [-0.14, 0, 2.99]]}, {"site": "O1", "mean": -1.94, "tensor": [[-3.01, 0, -0.07], [0, -1.4, 0], [-0.15, 0, -1.4]]}, {"site": "O2", "mean": -1.87, "tensor": [[-1.87, 0, -0.5], [0, -1.34, 0], [-0.56, 0, -2.4]]}, {"site": "O3", "mean": -2.01, "tensor": [[-1.68, 0.26, -0.31], [0.33, -2.52, -0.34], [-0.37, -0.29, -1.83]]}]}, "structure": {"cell": {"a": 11.248, "b": 6.337, "c": 5.233}, "sites": [["Na", "4a", 0, 0, 0], ["Lu", "4c", 0.2233, 0.25, 0.4957], ["Ge", "4c", 0.4023, 0.25, 0.0531], ["O", "4c", 0.047, 0.25, 0.3278], ["O", "4c", 0.3891, 0.25, 0.7245], ["O", "8d", 0.1753, 0.5401, 0.7092]], "relaxed_in": "r²SCAN", "starting_structure": "a calculated one from the Materials Project"}, "ground_state": {"method": "r²SCAN", "program": "dft", "energy_above_hull_meV_per_atom": 0, "magnetic_order": "none"}, "run_times": {"this_property": ["HSE06 single point (28 atoms, 8 k-points): 27 s on 16 vCPUs (Intel Xeon).", "HSE06 DFPT permittivity and Born charges with their ground state (28 atoms, 8 k-points, further k-points of its own for the field's response): 55 s on 16 vCPUs (AMD EPYC).", "Together these used 22 vCPU-minutes."]}}